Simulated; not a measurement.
{"material": "amorphous Si₇₈Al₂₂ oxynitride with 60% N", "family": "silicate glasses and oxynitrides", "design": {"base": "Si", "second": "Al", "second_percent": 22, "third": null, "third_percent": 0, "fourth": null, "fourth_percent": 0, "nitrogen": 60}, "nominal_atomic_percent": {"Al": 8.97, "N": 35.55, "O": 23.7, "Si": 31.79}, "method": "One cell of this glass, which learned potentials quenched from the melt and DFT then relaxed. One cell's values scatter about the glass's. Springs kept the hot anions from pairing. So fast a quench leaves more disorder than a real glass has, and the composition may really crystallise or unmix. VASP then calculated the cells in r²SCAN+rVV10 at one k-point, without spin. A learned potential proposes how the ions follow a strain or a field, and directions in which it slides are pinned. That can leave one cell's modulus a fifth too high. The moduli are Voigt's averages, an upper bound. Neighbours are counted within 1.32 times the cation's usual distance to its three nearest anions, and their means are over the cations. The mean bond length averages each kind of bond's median. The formation energy is from the elements' crystals and molecules, with no correction. The electrons' responses are plain r²SCAN's. The spectrum is of independent electrons on a finer mesh, with the empty bands raised by HSE06's shift. Tauc's line is fitted where α is 30,000 to 200,000 per cm, and no gap is given where it ends well below the cells' lowest transitions. The index is at 633 nm, from ε∞ in a finite field, with that spectrum's dispersion.", "check_against_measurements": {"summary": "Against measurements on dense films and bulk glasses of oxides and oxynitrides, this method's mean error, and its root-mean-square error in a change, were: density 1% low and 5% (45 cases); Young's modulus 18% low and 21% (29 cases); index 1% high and 3% (34 cases); dielectric constant κ 3% low and 37% (76 cases); Tauc gap 13% low and 23% (31 cases, and 1 with no value). Over amorphous materials of all sorts, they were 1% high and 2% for 50 bond lengths, and 1% high and 13% for 53 coordination numbers. No formation energy or thermal conductivity was compared.", "properties": {"density": {"bar": "met", "least_change_taken_as_resolved": "12%"}, "Young's modulus": {"bar": "missed, with an error in a change of 21% (23% among films), against a bar of 11% and 64% for predicting no change", "least_change_taken_as_resolved": "26%"}, "refractive index": {"bar": "missed, with an error in a change of 4.1% among films, against a bar of 3.5% and 19% for predicting no change", "least_change_taken_as_resolved": "7%"}, "dielectric constant κ": {"bar": "missed, with an error in a change of 37% (45% among films), against a bar of 15% and 90% for predicting no change", "least_change_taken_as_resolved": "57%"}, "Tauc gap": {"bar": "missed, with an error in a change of 23%, against a bar of 9% and 39% for predicting no change", "least_change_taken_as_resolved": "26%"}, "mean bond length": {"bar": "missed, with an error in a change of 2.7% among films, against a bar of 2% and 22% for predicting no change", "least_change_taken_as_resolved": "4%"}, "mean coordination number": {"bar": "missed, with an error in a change of 13% (15% among films), against a bar of 10% and 69% for predicting no change", "least_change_taken_as_resolved": "17%"}}}, "atoms_in_the_cell": {"Al": 9, "N": 35, "O": 23, "Si": 31}, "density_g_per_cm3": 2.841, "youngs_modulus_gpa": 181.364, "mean_coordination": 4.05, "mean_bond_length_angstrom": 1.733, "formation_energy_ev_per_atom": -1.801, "static_dielectric_constant": 7.424, "refractive_index": 1.834, "tauc_gap_ev": 4.978, "bulk_modulus_gpa": 120.791, "shear_modulus_gpa": 72.56, "electronic_dielectric_constant": 3.288, "hse06_gap_between_levels_at_gamma_ev": 4.281, "failures": [], "structure_from_the_learned_potential": {"cubic_cell_side_angstrom": 10.503, "positions_angstrom": {"Al": [[2.203, 0.054, 4.036], [1.036, 5.979, 7.602], [10.348, 9.747, 2.855], [6.694, 4.901, 4.967], [5.929, 5.843, 2.509], [5.849, 8.161, 8.021], [9.204, 6.573, 4.941], [8.986, 2.942, 9.468], [4.45, 0.22, 2.0]], "N": [[8.442, 1.712, 0.379], [9.24, 8.38, 5.247], [1.413, 4.281, 3.827], [1.606, 7.112, 9.044], [5.451, 4.265, 6.081], [8.264, 0.518, 5.882], [7.662, 8.417, 7.459], [8.387, 5.068, 5.482], [9.304, 0.654, 3.127], [2.141, 6.87, 3.376], [10.131, 3.076, 2.154], [7.635, 9.511, 10.384], [9.607, 7.979, 9.49], [2.979, 3.088, 10.047], [8.909, 4.498, 0.004], [2.412, 8.202, 1.073], [5.516, 7.641, 9.779], [2.983, 5.633, 5.98], [4.727, 2.051, 1.932], [1.162, 9.918, 9.74], [7.443, 2.168, 3.203], [9.51, 0.702, 8.636], [1.801, 4.541, 8.457], [4.672, 7.022, 1.977], [1.295, 1.626, 4.471], [5.3, 7.032, 6.665], [7.227, 1.228, 8.505], [0.548, 9.367, 7.367], [0.95, 5.533, 1.162], [1.469, 1.649, 7.765], [4.015, 7.877, 4.47], [8.965, 3.022, 7.481], [6.144, 5.295, 0.692], [5.291, 9.853, 8.714], [2.999, 3.004, 5.995]], "O": [[9.838, 6.533, 7.329], [1.309, 7.4, 5.912], [4.975, 1.683, 7.12], [6.436, 6.54, 4.182], [7.663, 6.157, 8.914], [2.844, 0.171, 5.728], [0.523, 4.502, 6.231], [1.265, 10.471, 2.073], [4.468, 5.046, 8.373], [0.865, 9.401, 4.367], [8.062, 6.971, 0.939], [0.304, 2.986, 10.013], [5.168, 2.075, 4.541], [5.475, 9.675, 1.21], [6.519, 9.009, 5.122], [9.75, 8.739, 1.628], [9.544, 2.756, 4.847], [5.172, 1.796, 9.79], [3.465, 9.738, 3.024], [10.043, 6.224, 3.488], [3.401, 5.827, 0.001], [5.946, 4.279, 3.363], [3.227, 0.515, 0.603]], "Si": [[3.395, 7.903, 2.686], [8.48, 1.381, 4.39], [7.676, 5.668, 10.499], [5.897, 9.237, 10.235], [4.99, 6.54, 0.372], [10.374, 4.182, 0.789], [0.625, 8.475, 8.922], [1.929, 6.767, 0.201], [7.92, 9.206, 5.98], [4.701, 2.758, 5.949], [8.773, 1.881, 2.002], [0.448, 2.852, 3.666], [5.57, 0.977, 8.444], [1.595, 2.941, 8.95], [8.178, 0.478, 9.766], [3.248, 4.628, 9.321], [0.323, 8.749, 5.795], [9.41, 3.915, 6.132], [8.777, 8.346, 0.436], [4.57, 5.513, 6.809], [2.675, 7.01, 4.987], [0.61, 0.287, 8.354], [0.969, 5.75, 2.925], [5.799, 2.631, 3.133], [8.481, 1.371, 7.394], [2.056, 4.294, 5.442], [4.016, 2.02, 0.35], [8.666, 7.264, 8.238], [1.966, 9.857, 0.72], [2.096, 1.557, 6.058], [5.544, 7.694, 5.104]]}}, "structure_relaxed_by_dft": {"cubic_cell_side_angstrom": 10.484, "positions_angstrom": {"Al": [[2.172, 0.028, 4.028], [1.042, 5.98, 7.575], [10.315, 9.722, 2.878], [6.691, 4.879, 4.97], [5.965, 5.841, 2.489], [5.847, 8.137, 8.017], [8.936, 6.61, 4.653], [8.978, 2.946, 9.439], [4.442, 0.222, 2.024]], "N": [[8.418, 1.726, 0.37], [9.187, 8.344, 5.207], [1.392, 4.295, 3.82], [1.619, 7.107, 9.033], [5.467, 4.232, 6.09], [8.264, 0.532, 5.872], [7.659, 8.411, 7.463], [8.389, 5.089, 5.443], [9.292, 0.667, 3.121], [2.116, 6.88, 3.389], [10.122, 3.069, 2.142], [7.608, 9.504, 10.376], [9.577, 7.959, 9.512], [2.978, 3.082, 10.031], [8.9, 4.5, 0.006], [2.428, 8.18, 1.072], [5.48, 7.623, 9.768], [3.017, 5.612, 5.962], [4.714, 2.059, 1.941], [1.16, 9.896, 9.729], [7.435, 2.188, 3.192], [9.502, 0.744, 8.634], [1.815, 4.544, 8.436], [4.684, 6.995, 1.986], [1.3, 1.623, 4.453], [5.34, 7.001, 6.645], [7.204, 1.221, 8.471], [0.506, 9.333, 7.361], [0.977, 5.512, 1.148], [1.468, 1.642, 7.74], [4.045, 7.826, 4.451], [8.948, 3.05, 7.458], [6.123, 5.25, 0.686], [5.276, 9.824, 8.703], [2.997, 2.995, 5.965]], "O": [[9.837, 6.503, 7.395], [1.33, 7.36, 5.944], [4.932, 1.659, 7.11], [6.565, 6.576, 4.158], [7.624, 6.15, 8.905], [2.836, 0.15, 5.712], [0.542, 4.493, 6.227], [1.263, 10.431, 2.097], [4.481, 5.052, 8.371], [0.841, 9.358, 4.382], [8.003, 6.958, 0.957], [0.307, 2.991, 9.985], [5.186, 2.06, 4.538], [5.448, 9.648, 1.223], [6.506, 9.029, 5.128], [9.712, 8.72, 1.655], [9.535, 2.769, 4.835], [5.169, 1.769, 9.787], [3.455, 9.701, 3.033], [9.959, 6.211, 3.348], [3.401, 5.809, 0.005], [5.922, 4.302, 3.374], [3.213, 0.521, 0.63]], "Si": [[3.399, 7.878, 2.683], [8.469, 1.396, 4.38], [7.649, 5.644, 10.483], [5.875, 9.215, 10.228], [4.982, 6.511, 0.379], [10.365, 4.177, 0.787], [0.609, 8.444, 8.923], [1.929, 6.753, 0.198], [7.913, 9.205, 5.989], [4.69, 2.74, 5.94], [8.76, 1.887, 1.989], [0.452, 2.849, 3.654], [5.55, 0.963, 8.426], [1.594, 2.944, 8.92], [8.154, 0.488, 9.746], [3.254, 4.616, 9.303], [0.293, 8.67, 5.798], [9.41, 3.955, 6.117], [8.74, 8.333, 0.458], [4.589, 5.49, 6.799], [2.688, 6.99, 4.991], [0.608, 0.279, 8.343], [0.957, 5.754, 2.906], [5.794, 2.643, 3.129], [8.473, 1.396, 7.381], [2.059, 4.293, 5.423], [4.011, 2.018, 0.357], [8.653, 7.244, 8.242], [1.962, 9.828, 0.731], [2.099, 1.546, 6.039], [5.568, 7.692, 5.101]]}}, "run_times": ["melt and quench on the learned potential PET-MAD-S 1.6 (with VASP's single points, to correct its pressure), 6 runs (96 to 101 atoms): 6,242 to 6,623 s each on 4 vCPUs (AMD EPYC).", "r²SCAN+rVV10 relaxation in VASP, 6 runs (96 to 101 atoms): 208 to 578 s each on 16 vCPUs (AMD EPYC).", "r²SCAN response to a field in VASP, 4 runs (96 to 98 atoms): 532 to 893 s each on 16 vCPUs (AMD EPYC, Intel Xeon).", "r²SCAN+rVV10 force constants in VASP, 4 runs (96 to 98 atoms): 426 to 963 s each on 16 vCPUs (AMD EPYC).", "r²SCAN+rVV10 elastic constants in VASP, 6 runs (96 to 101 atoms): 458 to 987 s each on 16 vCPUs (AMD EPYC, Intel Xeon).", "HSE06 levels in VASP, 4 runs (96 to 98 atoms): 93 to 128 s each on 16 vCPUs (AMD EPYC).", "r²SCAN optical spectrum in VASP, 4 runs (96 to 98 atoms): 290 to 512 s each on 16 vCPUs (AMD EPYC, Intel Xeon)."]}